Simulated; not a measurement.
{"formula": "KLi2VO4", "space_group": "I-42m", "property": "spin–orbit splittings at the band edges", "method": {"name": "r²SCAN with spin–orbit coupling", "program": "dft", "known_error": "In our tests on 11 semiconductors with no atom heavier than tellurium, r²SCAN's split-off energies were typically 5% under the measured ones (in Carrier and Wei, arXiv:cond-mat/0403409), while its gaps are usually too narrow, and its spin splittings have had only one test against measurement (Sakano et al., arXiv:1205.3005)."}, "notes": ["The bands, and so the gap, were made self-consistent with spin–orbit coupling, with no atom moved.", "Coordinates of k are in the reciprocal axes of the conventional cell.", "The remaining notes are on the crystal's structure and ground state.", "In a chromate or an alkali metal's vanadate, the gap in r²SCAN can be too wide, as four were by 15 to 23% in our tests."], "structure": {"cell": {"a": 5.304, "c": 7.069}, "sites": [["K", "2a", 0, 0, 0], ["Li", "4d", 0, 0.5, 0.25], ["V", "2b", 0, 0, 0.5], ["O", "8i", 0.1843, 0.1843, 0.3561]], "relaxed_in": "r²SCAN", "starting_structure": "a calculated one from the Alexandria database"}, "values": {"r²SCAN_gap_without_the_coupling_eV": 4.2, "r²SCAN_gap_with_the_coupling_eV": 4.2, "valence_top_at": "zone-boundary point k = (0.5, 0.5, 0)", "conduction_bottom_at": "zone-boundary point k = (0, 0, 1)", "valence_spin_splitting_meV": 0, "valence_spin_splitting_coefficient_α_eV_Å": "under 0.05", "conduction_spin_splitting_meV": 0, "conduction_spin_splitting_coefficient_α_eV_Å": "under 0.05"}, "ground_state": {"method": "r²SCAN", "program": "dft", "energy_above_hull_meV_per_atom": 48, "magnetic_order": "none"}, "notes_on_the_results": {"notes": ["Without the coupling, neither edge is a threefold level that lies clear of the other bands, so no split-off energy is given.", "Spins at the valence edge: the band's two branches lie within 1 meV of each other. Near the zone-boundary point k = (0.5, 0.5, 0) they have no splitting that is linear in k, or one with a coefficient under 0.05 eV Å.", "Spins at the conduction edge: the band's two branches lie within 1 meV of each other. Near the zone-boundary point k = (0, 0, 1) they have no splitting that is linear in k, or one with a coefficient under 0.05 eV Å."]}, "run_times": {"this_property": ["r²SCAN+SOC single point with band energies (8 atoms, 5×5×5 k-mesh, with a search for the band edges over many further k-points): 8 s on 16 vCPUs (Intel Xeon)."]}}